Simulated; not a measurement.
{"formula": "AgCuAl2Te4", "space_group": "I-42m", "property": "point defect", "of": {"defect": "N on Te's site"}, "method": {"name": "r²SCAN+rVV10 supercell at one k-point, searched from several starting structures in PBEsol, corrected for its size, and set against HSE06's band edges", "program": "VASP 6.6.1, with our DFT code for the band edges and the permittivity, and pydefect 0.10.1 for the correction", "known_error": "Twenty-four acceptors' levels were 0.26 eV from measured ones on average, and mostly too deep; formation energies were 0.5 eV off for Schottky and Frenkel pairs, nearly all in halides, and a like calculation of neutral oxygen vacancies was 0.8 eV off."}, "notes": ["Charges from +1 to −1 were calculated, in a supercell of 48 atoms whose images lie 11.4 Å apart. There, at one mean-value k-point, away from Γ, VASP relaxed ten defect structures with PBEsol, and then, with r²SCAN+rVV10, the best at each charge that the defect held. A relaxation stops, often at its first step in the second functional, once it is predicted to gain under 4 meV more in the first or 8 meV in the second, and that gain is counted. One that runs out of steps may have up to 50 meV left. The size correction (after Kumagai and Oba) uses a static permittivity of 9.5 to 10.0 by axis.", "N₂ is taken as no richer than at 1000 K and 1 bar, and all else is at 0 K.", "Only the nearest neighbours are listed, so longer bonds may be left out.", "The remaining notes are on the crystal's structure and ground state.", "r²SCAN+rVV10 puts Cu's and Ag's filled d levels too high, so such a compound's gap is typically 0.6 to 1.1 eV too narrow, and can close.", "With spin–orbit coupling a gap in r²SCAN+rVV10 is usually too narrow, so it needn't be nearer the real one than the gap without."], "caution": "Some of these results are doubtful; see the notes after them.", "structure": {"cell": {"a": 6.072, "c": 12.382}, "sites": [["Ag", "2a", 0, 0, 0], ["Cu", "2b", 0, 0, 0.5], ["Al", "4d", 0, 0.5, 0.25], ["Te", "8i", 0.2368, 0.2368, 0.3747]], "relaxed_in": "r²SCAN+rVV10", "starting_structure": "a calculated one from the Alexandria database"}, "values": {"host_band_gap_eV": 1.49, "stable_charges": [0, -1], "transition_levels": [{"charges": "0/-1", "above_valence_band_eV": 0.07, "below_conduction_band_eV": 1.42, "kind": "shallow acceptor"}], "formation_energy_with_fermi_level_at_valence_band_top_eV": {"0": 3.28, "-1": 3.35}, "formation_energy_with_fermi_level_in_mid_gap_eV": 2.6, "growth_for_these_energies": {"favours_the_defect": "most", "chemical_potentials_from_elements_at_0_K_eV": {"N": -1.9, "Te": 0.0}, "in_equilibrium_with": ["the phases into which the crystal would decompose, in its place", "solid CuAlTe₂ from the Materials Project", "solid AlN from the Materials Project", "solid CuTe from the Materials Project"]}}, "ground_state": {"method": "r²SCAN+rVV10", "program": "our DFT code", "energy_above_hull_meV_per_atom": 22, "magnetic_order": "none"}, "notes_on_the_results": {"notes": ["Aligned by the mean electrostatic potential, HSE06's valence-band top lies 0.41 eV below r²SCAN+rVV10's, and its conduction-band bottom 0.06 eV above r²SCAN+rVV10's, whose gap is 1.02 eV with the supercell's settings. These values leave out spin–orbit coupling, which narrows the ground state's gap by 0.17 eV. Unless it is said below, a deep level stays put while those edges move, so its depth changes by that edge's shift.", "The level (0/−1) is shallow: no deeper state of its hole was found by a search that began in PBEsol, and a hydrogen-like model with a calculated band mass of 0.5 free-electron masses binds it by roughly 0.069 eV.", "At a charge of −1, it has 2 Al at 1.84 Å, 1 Cu at 1.97 Å and 1 Ag at 2.29 Å, where Te had 1 Cu at 2.56 Å, 2 Al at 2.65 Å and 1 Ag at 2.74 Å, and lies 0.4 Å off the site, and one Cu atom has moved 0.8 Å towards the defect's site.", "These energies put the crystal 22 meV per atom above its competing phases of other formulas, which is within the functional's error, so it is taken as level with them, which narrows the chemical potentials' range or fixes them.", "With the Fermi level at the valence-band top, the formation energy is 4.73 eV at a charge of +1. By these runs that charge is never stable, and in a larger cell the defect may not keep it."]}, "run_times": {"this_property": ["Our DFT code, r²SCAN single point, 2 runs (8 atoms): 7 s (36 k-points) and 14 s (200 k-points) on 4 vCPUs (AMD EPYC).", "Our DFT code, r²SCAN single point with band energies, 2 runs (8 atoms, 36 k-points): 10 s (bands at 14 k-points) and 15 s (bands at 49 k-points) on 4 vCPUs (AMD EPYC).", "Our DFT code, HSE06 single point with band energies (8 atoms, 75 k-points, bands at 3 k-points): 83 s on 16 vCPUs (AMD EPYC).", "Our DFT code, r²SCAN single point with band energies (8 atoms, 75 k-points, bands at 4 k-points): 8 s on 4 vCPUs (AMD EPYC).", "Our DFT code, r²SCAN DFPT Γ-point phonons, permittivity and Born charges with their ground state (8 atoms, 5×5×5 k-mesh, 9×9×9 k-mesh for the density and further k-points of its own for the field's response): 2.0 min on 16 vCPUs (AMD EPYC).", "pydefect, finite-size charge corrections, 9 runs: 2 to 3 s each on 4 vCPUs (AMD EPYC), summing to 22 s.", "Its runs, timed or not, include those on the perfect crystal, and any on an element, but not those behind its hull of competing phases."]}}